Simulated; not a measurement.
{"material": "amorphous SiO₂/largely crystalline HfO₂ with an oxide layer of 50% Po and 50% Ta", "family": "dipole layers between amorphous silica and largely crystalline hafnia", "design": {"dopant": "Po", "codopant": "Ta", "share": 50}, "added_cations_1e14_per_cm2": {"Po": 3.63, "Ta": 3.63}, "method": "Learned potentials made this structure. NEP89 quenched the two films, and PET-MAD relaxed them, and then, with every mass set to 25 u, melted the middle of the stack at 5000 K, held it at 3200 K for 4.5 ps, cooled it to 1400 K in 9 ps and then to 100 K, and relaxed it. r²SCAN at 500 eV (PAW, Γ point, dipole correction) then relaxed it for up to 12 steps, towards 0.12 eV/Å. Atoms tagged 0 stayed where the potentials put them, and those tagged 2 moved as one body. The undoped stacks' and crystalline oxides' values were calculated beforehand in the DFT code, with the same PAW files. A threshold shift is the vacuum step of a blank, which is the same stack with a layer of HfO₂, less this stack's.", "check_against_measurements": "This method missed its check: for six elements, differences between mean shifts were 0.32 V off, where 0.25 was allowed and predicting no change gives 0.44. That supports a large change's direction, and not its size. The other quantities are unchecked. No measured shift was compared for Po.", "limits": "There is no silicon channel, gate metal or fixed charge, and the layer was put at the interface by hand. The potentials have no explicit long-range electrostatics. PET-MAD's energies favour large dipoles more than r²SCAN's do, so it probably exaggerates differences between layers. The slab's free faces can set its gap. The melt's height is fixed by an assumed volume for each oxide, which the added thickness mostly repeats.", "note": "This is one small glass. Its step scatters from glass to glass by 0.6 to 1.2 V, depending on the layer, so only the mean of many is a prediction. A state's shares are as the DFT code divides it among the atoms, and another division would give other shares.", "zero_of_the_shifts": "The blank only adds HfO₂ to HfO₂, which should shift nothing, yet its vacuum step lies 0.26 ± 0.05 V from that of the stack with no layer, for an unknown cause. So the zero of these shifts is unsure by about that much, and those from the blank were mostly more negative than the measured ones.", "threshold_shift_of_all_cells_V": {"mean": -0.796, "standard_error": 0.076, "cells": 125, "mean_from_the_stack_with_no_layer": -0.512}, "r2SCAN": {"vacuum_step_hafnia_less_silica_eV": -0.852, "slab_gap_eV": 3.183, "highest_filled_state_shares": {"O": 0.96, "Si": 0.0, "Hf": 0.04, "Po": 0.0, "Ta": 0.0}, "lowest_empty_state_shares": {"O": 0.45, "Si": 0.01, "Hf": 0.01, "Po": 0.43, "Ta": 0.11}, "threshold_shift_V": -1.006, "largest_force_left_eV_per_angstrom": 0.106, "dopants": {"Po": {"effective_coordination_number": 4.2, "oxygen_bond_angstrom": 2.116, "share_of_its_oxygens_on_Si": 0.19, "share_of_its_oxygens_on_Hf": 0.5}, "Ta": {"effective_coordination_number": 4.85, "oxygen_bond_angstrom": 1.926, "share_of_its_oxygens_on_Si": 0.05, "share_of_its_oxygens_on_Hf": 0.63}}, "Si_O_Si_bridges": 46, "oxygens_on_one_Si": 4, "O_O_bonds": 0}, "structure_from_the_learned_potentials": {"cell_angstrom": [10.5, 10.5, 30.0], "elements": "O O Si O Si O O O O O Si Si O O O O O O O Si O O Si O O O O O Si O O O O Si O Si O Si O O Si O O O Si O O O Si O Si Si Si Si Si O O O O O O O O O Si Si Si Si O Si O Si Hf O O O Hf Hf O O O O O O Hf Hf O O O O O O O O O O O O O O O Hf Hf O O Hf Hf O O Hf Hf O O O Hf O O Hf Hf Hf O Hf O O O O O Hf O O Hf Hf O Hf O O O O Hf Hf O O Hf Hf O O Po O O Ta Ta O Ta O Ta O O O O O Po O O O O O O Po Po O", "tags": "00010011011110000011101100110101000001010110010010111111110011111000000011221221212122212111122122222211211112222122112211212112221121111212111211111111111111111111111111", "positions_angstrom": [[3.497, 2.172, 6.471], [4.709, 10.22, 8.798], [0.591, 2.062, 8.833], [7.337, 2.513, 9.629], [2.102, 1.363, 6.481], [1.678, 7.81, 5.374], [0.697, 2.183, 10.435], [8.286, 0.31, 17.098], [9.574, 1.588, 8.49], [8.564, 0.491, 10.715], [6.975, 4.066, 9.962], [9.475, 5.256, 11.555], [5.868, 4.306, 11.115], [1.025, 2.388, 5.816], [9.637, 4.157, 6.564], [4.038, 8.484, 6.026], [7.383, 0.137, 8.44], [5.687, 0.768, 6.631], [3.84, 5.868, 10.673], [4.668, 5.128, 11.855], [10.346, 6.097, 10.464], [10.448, 8.305, 9.106], [4.692, 0.976, 9.907], [8.323, 4.613, 10.644], [1.365, 6.654, 7.754], [8.922, 6.267, 8.185], [8.281, 7.751, 10.342], [2.36, 7.907, 10.026], [2.509, 8.99, 6.132], [7.529, 0.82, 13.233], [2.26, 10.498, 5.606], [3.618, 1.747, 10.859], [4.19, 7.248, 8.402], [8.236, 1.189, 9.308], [9.948, 6.637, 5.839], [6.011, 10.142, 7.773], [7.526, 5.428, 6.144], [3.868, 7.293, 9.958], [5.747, 3.474, 6.546], [6.83, 8.51, 12.392], [4.978, 2.168, 7.086], [5.079, 6.176, 13.038], [10.336, 4.016, 12.221], [4.911, 2.234, 8.729], [9.001, 5.64, 6.693], [8.445, 8.219, 17.357], [5.216, 6.1, 6.506], [1.629, 1.094, 8.03], [0.493, 2.496, 12.014], [0.963, 3.523, 8.193], [8.271, 7.939, 11.96], [9.472, 7.071, 9.468], [5.408, 9.096, 11.835], [3.502, 2.414, 12.379], [4.43, 7.339, 14.045], [3.653, 4.022, 12.405], [10.12, 4.936, 15.303], [1.909, 2.258, 12.76], [6.573, 4.87, 8.599], [2.074, 9.091, 7.684], [10.063, 1.311, 12.665], [5.461, 0.102, 11.159], [10.326, 2.725, 18.644], [5.038, 8.155, 10.591], [8.743, 0.398, 12.314], [6.244, 4.941, 6.992], [4.938, 7.596, 7.034], [1.471, 7.997, 8.679], [6.199, 8.6, 7.306], [1.042, 6.544, 6.155], [1.518, 5.007, 5.871], [0.704, 3.779, 6.591], [9.904, 9.128, 20.48], [4.72, 2.607, 20.648], [6.455, 6.488, 22.811], [9.955, 3.965, 22.621], [6.586, 3.735, 20.478], [8.205, 5.372, 23.104], [8.201, 9.252, 24.557], [8.175, 10.183, 21.054], [6.455, 3.963, 22.62], [8.244, 5.013, 21.056], [2.955, 6.487, 22.813], [1.137, 10.424, 20.903], [4.704, 5.373, 23.103], [1.203, 0.125, 23.089], [8.208, 6.813, 24.624], [6.358, 2.385, 18.737], [9.954, 1.244, 22.803], [2.471, 9.651, 14.949], [9.773, 0.231, 19.07], [8.324, 2.671, 20.254], [4.555, 5.159, 20.924], [4.702, 9.252, 24.561], [4.705, 6.812, 24.626], [9.923, 5.696, 19.097], [6.452, 9.216, 22.608], [4.703, 3.999, 24.572], [9.955, 6.49, 22.802], [4.702, 1.557, 24.618], [9.955, 9.218, 22.606], [6.455, 7.962, 24.194], [4.613, 6.302, 19.188], [4.71, 10.423, 20.934], [2.955, 9.213, 22.607], [8.034, 6.306, 18.4], [9.955, 3.996, 20.399], [2.29, 4.286, 15.854], [7.055, 3.932, 14.34], [1.203, 5.373, 23.102], [9.955, 7.96, 24.188], [1.205, 3.999, 24.574], [1.204, 1.556, 24.62], [1.225, 5.176, 20.924], [2.955, 7.962, 24.194], [2.954, 1.239, 22.802], [7.612, 6.072, 16.355], [4.815, 1.104, 19.227], [9.954, 2.706, 24.201], [6.454, 2.705, 24.2], [1.291, 2.635, 20.673], [1.115, 1.215, 19.246], [8.203, 3.998, 24.576], [3.032, 7.677, 18.898], [2.953, 3.963, 22.618], [6.052, 7.612, 18.261], [4.777, 2.807, 16.111], [4.703, 0.123, 23.088], [1.2, 6.811, 24.624], [6.454, 1.24, 22.805], [8.366, 2.118, 18.195], [2.973, 3.752, 20.518], [8.204, 1.556, 24.622], [3.031, 8.964, 20.546], [1.23, 7.873, 20.779], [1.09, 0.263, 17.256], [2.932, 10.431, 19.066], [1.203, 9.251, 24.56], [1.232, 6.576, 19.222], [8.204, 0.126, 23.088], [6.268, 10.136, 18.855], [1.285, 6.677, 16.965], [6.593, 8.959, 20.462], [2.954, 2.705, 24.198], [4.666, 5.308, 17.318], [4.586, 1.798, 13.388], [6.327, 9.034, 16.818], [4.503, 10.367, 16.997], [4.354, 8.694, 13.035], [1.346, 5.915, 15.349], [8.331, 4.465, 15.813], [6.469, 5.348, 19.26], [3.635, 3.83, 17.087], [2.784, 5.07, 18.928], [9.726, 9.639, 17.287], [3.172, 2.507, 18.553], [9.204, 9.247, 12.487], [3.01, 6.698, 14.556], [4.825, 7.859, 20.637], [8.237, 7.826, 20.023], [0.843, 9.199, 13.846], [8.068, 2.531, 16.136], [0.533, 7.24, 14.117], [5.232, 7.807, 15.374], [8.369, 4.236, 17.764], [8.801, 6.465, 12.512], [10.122, 9.462, 15.411], [6.318, 2.036, 14.682], [2.679, 9.413, 17.025], [0.168, 8.433, 18.592]]}, "structure_after_r2SCAN": {"cell_angstrom": [10.5, 10.5, 30.0], "elements": "O O Si O Si O O O O O Si Si O O O O O O O Si O O Si O O O O O Si O O O O Si O Si O Si O O Si O O O Si O O O Si O Si Si Si Si Si O O O O O O O O O Si Si Si Si O Si O Si Hf O O O Hf Hf O O O O O O Hf Hf O O O O O O O O O O O O O O O Hf Hf O O Hf Hf O O Hf Hf O O O Hf O O Hf Hf Hf O Hf O O O O O Hf O O Hf Hf O Hf O O O O Hf Hf O O Hf Hf O O Po O O Ta Ta O Ta O Ta O O O O O Po O O O O O O Po Po O", "tags": "00010011011110000011101100110101000001010110010010111111110011111000000011221221212122212111122122222211211112222122112211212112221121111212111211111111111111111111111111", "positions_angstrom": [[3.497, 2.172, 6.471], [4.709, 10.22, 8.798], [0.591, 2.062, 8.833], [7.333, 2.496, 9.626], [2.102, 1.363, 6.481], [1.678, 7.81, 5.374], [0.73, 2.148, 10.427], [8.547, 0.153, 16.56], [9.574, 1.588, 8.49], [8.612, 0.469, 10.683], [6.993, 4.05, 9.94], [9.49, 5.231, 11.529], [5.869, 4.245, 11.071], [1.025, 2.388, 5.816], [9.637, 4.157, 6.564], [4.038, 8.484, 6.026], [7.383, 0.137, 8.44], [5.687, 0.768, 6.631], [3.875, 5.913, 10.685], [4.714, 5.112, 11.812], [10.36, 6.092, 10.451], [10.448, 8.305, 9.106], [4.702, 0.985, 9.883], [8.344, 4.596, 10.605], [1.365, 6.654, 7.754], [8.922, 6.267, 8.185], [8.273, 7.718, 10.314], [2.385, 7.94, 10.029], [2.509, 8.99, 6.132], [7.588, 0.697, 13.184], [2.26, 10.498, 5.606], [3.606, 1.718, 10.832], [4.19, 7.248, 8.402], [8.236, 1.189, 9.308], [9.948, 6.637, 5.839], [6.011, 10.142, 7.773], [7.526, 5.428, 6.144], [3.905, 7.329, 9.954], [5.747, 3.474, 6.546], [6.889, 8.537, 12.353], [4.978, 2.168, 7.086], [5.248, 6.143, 12.95], [10.346, 3.978, 12.168], [4.911, 2.234, 8.729], [9.001, 5.64, 6.693], [8.684, 8.131, 16.94], [5.216, 6.1, 6.506], [1.629, 1.094, 8.03], [0.518, 2.465, 12.0], [0.963, 3.523, 8.193], [8.306, 7.906, 11.927], [9.48, 7.062, 9.457], [5.497, 9.112, 11.718], [3.517, 2.417, 12.339], [4.547, 7.333, 13.87], [3.669, 4.031, 12.367], [10.213, 4.879, 14.914], [1.934, 2.264, 12.745], [6.573, 4.87, 8.599], [2.074, 9.091, 7.684], [10.121, 1.251, 12.636], [5.535, 0.138, 11.102], [10.6, 2.66, 18.118], [5.156, 8.17, 10.468], [8.814, 0.329, 12.271], [6.244, 4.941, 6.992], [4.938, 7.596, 7.034], [1.471, 7.997, 8.679], [6.199, 8.6, 7.306], [1.042, 6.544, 6.155], [1.518, 5.007, 5.871], [0.704, 3.779, 6.591], [10.112, 9.093, 19.994], [4.944, 2.56, 20.09], [6.682, 6.429, 22.287], [10.182, 3.906, 22.098], [6.846, 3.588, 19.969], [8.432, 5.314, 22.58], [8.427, 9.193, 24.033], [8.389, 10.136, 20.512], [6.682, 3.904, 22.096], [8.46, 4.969, 20.454], [3.181, 6.428, 22.289], [1.375, 10.361, 20.367], [4.931, 5.314, 22.579], [1.43, 0.066, 22.565], [8.434, 6.754, 24.1], [6.672, 2.218, 18.289], [10.18, 1.185, 22.279], [2.64, 9.708, 14.464], [10.01, 0.196, 18.532], [8.617, 2.562, 19.804], [4.706, 5.123, 20.426], [4.929, 9.194, 24.037], [4.931, 6.753, 24.102], [10.182, 5.621, 18.605], [6.678, 9.157, 22.084], [4.929, 3.94, 24.048], [10.181, 6.431, 22.278], [4.929, 1.498, 24.094], [10.182, 9.16, 22.082], [6.682, 7.903, 23.67], [4.839, 6.265, 18.722], [4.982, 10.369, 20.39], [3.181, 9.154, 22.083], [8.24, 6.18, 18.102], [10.209, 3.912, 19.885], [2.428, 4.209, 15.363], [7.122, 3.857, 14.07], [1.43, 5.314, 22.578], [10.182, 7.902, 23.664], [1.432, 3.94, 24.05], [1.43, 1.497, 24.096], [1.467, 5.111, 20.41], [3.181, 7.903, 23.67], [3.18, 1.181, 22.278], [7.743, 5.996, 16.054], [5.033, 1.045, 18.672], [10.181, 2.647, 23.677], [6.681, 2.647, 23.676], [1.495, 2.558, 20.202], [1.404, 1.172, 18.731], [8.43, 3.94, 24.052], [3.243, 7.623, 18.382], [3.179, 3.904, 22.094], [6.371, 7.554, 17.963], [5.001, 2.852, 15.944], [4.929, 0.065, 22.564], [1.426, 6.753, 24.1], [6.68, 1.181, 22.281], [8.667, 1.948, 17.761], [3.184, 3.676, 20.036], [8.43, 1.498, 24.098], [3.232, 8.909, 20.036], [1.455, 7.811, 20.303], [1.375, 0.107, 16.773], [3.19, 10.353, 18.563], [1.43, 9.193, 24.036], [1.45, 6.529, 18.752], [8.431, 0.068, 22.564], [6.533, 10.049, 18.339], [1.386, 6.61, 16.52], [6.799, 8.877, 19.989], [3.181, 2.647, 23.674], [4.732, 5.433, 16.773], [4.628, 1.796, 13.3], [6.741, 8.962, 16.503], [4.779, 10.555, 16.513], [4.391, 8.649, 12.828], [1.444, 5.83, 14.922], [8.449, 4.395, 15.482], [6.593, 5.164, 18.739], [3.718, 3.92, 16.695], [2.985, 4.969, 18.418], [10.058, 9.534, 16.802], [3.283, 2.435, 18.099], [9.291, 9.188, 12.386], [3.115, 6.714, 14.303], [5.014, 7.801, 20.171], [8.479, 7.741, 19.621], [1.102, 9.041, 13.363], [8.25, 2.432, 15.766], [0.745, 7.08, 13.542], [5.265, 7.911, 15.188], [8.581, 4.127, 17.408], [8.781, 6.421, 12.481], [10.408, 9.237, 14.942], [6.39, 1.99, 14.532], [3.098, 9.407, 16.47], [0.377, 8.363, 18.148]]}, "run_times": ["melt and quench of 2 cells with the learned potential PET-MAD, 64 runs (170 atoms): 2,126 to 9,686 s each on 4 vCPUs (AMD EPYC, Intel Xeon).", "r²SCAN relaxation, 126 runs (170 atoms): 477 to 2,727 s each on 16 vCPUs (AMD EPYC, Intel Xeon).", "HSE06 single point, 4 runs (170 atoms): 732 to 1,342 s each on 16 vCPUs (AMD EPYC, Intel Xeon)."]}